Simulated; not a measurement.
{"formula": "RbTlWCl6", "space_group": "P-31c", "property": "band gap", "method": {"name": "HSE06, without phonons or spin–orbit coupling", "program": "dft", "known_error": "In our one test on a magnet of a 4d or 5d metal HSE06's gap was about 2 eV wider than the measured one, and in 44 magnetic insulators of 3d metals it missed by 0.7 eV on average."}, "notes": ["Spin–orbit coupling, which is left out, may narrow this gap.", "In our tests on 202 insulators with thallium, it took 0.15 eV off the gap in the median, and up to 1.0.", "HSE06's band edges were sought on its k-mesh, at points where the ground state's bands lie at or near their edges, and where its own levels pointed to a narrower gap. So a place that symmetry doesn't fix is usually taken from those bands, and is only rough.", "An atomic sphere holds only a third to three quarters of a 4d or 5d ion's spin.", "Coordinates of k are in the reciprocal axes of the conventional cell.", "The remaining notes are on the crystal's structure and ground state.", "The magnetic orders were compared without spin–orbit coupling, which is strong on W, and can change which is lowest.", "r²SCAN+U+rVV10 can choose the wrong magnetic order, or give one to a crystal that really has none."], "caution": "The crystal's structure or ground state is in some doubt; see the notes after the results.", "structure": {"cell": {"a": 7.721, "c": 10.814}, "sites": [["Rb", "2c", "1/3", "2/3", 0.25], ["Tl", "2b", 0, 0, 0], ["W", "2d", "2/3", "1/3", 0.25], ["Cl", "12i", 0.0818, 0.4103, 0.622]], "relaxed_in": "r²SCAN+U+rVV10 (U = 3 eV on W)", "starting_structure": "a calculated one from the Alexandria database"}, "values": {"band_gap_eV": 1.38, "gap_type": "indirect", "valence_top_at": "near k = (0.33, 0.33, 0.17)", "conduction_bottom_at": "Γ", "least_direct_gap_eV": 1.54, "least_direct_gap_at": "near k = (0.33, 0.33, 0.23)", "band_gap_with_spin_orbit_eV": null, "sizes_of_the_largest_moments_within_atomic_spheres_μB": {"W": 1.22}}, "ground_state": {"method": "r²SCAN+U+rVV10", "program": "dft", "energy_above_hull_meV_per_atom": 97, "band_gap_eV": 1.59, "band_gap_with_spin_orbit_eV": 1.54, "magnetic_order": "antiferromagnetic", "kind_of_order_is_decided_in_this_method": false}, "notes_on_the_results": {"notes": ["HSE06 with spin–orbit coupling isn't set up here for magnets. The change that the coupling makes in r²SCAN+U+rVV10 would leave a gap of 1.33 eV, but what it does to this partly filled shell there needn't hold in HSE06.", "The remaining notes are on the crystal's structure and ground state.", "The magnetic order is undecided, since the lowest states are too close to rank with confidence. The spins lie 7.0 Å or more apart and hardly couple, so they would be paramagnetic at all but the lowest temperatures.", "The gap depends on the order: in r²SCAN+U+rVV10 and on the same k-points, another state, with a net moment of 2.0 μB per formula unit, has a gap that is 0.26 eV narrower.", "The gap in r²SCAN+U+rVV10 may be too narrow, but a U on Mo or W can also open a gap in a crystal that is really a metal."]}, "run_times": {"this_property": ["HSE06 single point with band energies (18 atoms, 18 k-points, bands at 4 k-points, spin-polarised): 4.4 min on 16 vCPUs (Intel Xeon).", "HSE06 single point with band energies (18 atoms, 18 k-points, bands at 4 k-points, spin-polarised): 2.5 min on 32 vCPUs (Intel Xeon).", "PBEsol+U single point, 2 runs (18 atoms, 2×2×2 k-mesh, spin-polarised): 12 to 16 s each on 4 vCPUs (Intel Xeon).", "PBEsol+U search for the lowest filling of the orbitals (18 atoms, 2×2×2 k-mesh, spin-polarised, light settings): 99 s on 4 vCPUs (Intel Xeon).", "Together these used 2.6 vCPU-hours."]}}